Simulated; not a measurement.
{"formula": "Sr2YFe2GaO7", "space_group": "Cc", "property": "relaxed structure and formation energy", "method": {"name": "r²SCAN+U (U = 2.5 eV on Fe)", "program": "dft", "known_error": "On oxides and halides with a U in our tests, it missed measured formation enthalpies by 0.03 eV per atom and volumes by 1% on average. Its competing phases and elements may have used any of our builds. Put on one zero, their energies agreed within 0.13 meV per atom in nine of ten, but about one magnetic run in fifty ended in another state."}, "notes": ["The hull is built from a list of measured and predicted phases of these elements, in the same method. Most of those were relaxed by a learned potential and then loosely by DFT, which in a few left the potential's cell as it was.", "The energies of the metals with a U, and of O₂, F₂ and Cl₂, each have a shift that is fitted to measured formation enthalpies.", "A label such as Sr1 counts that element's sites, in the structure's order.", "Its gap is called direct or indirect in the zone of the magnetic cell, which is twice as large as the crystal's primitive cell and folds its bands.", "In our tests on oxides, the gap in r²SCAN with a U missed measured ones by 0.5 eV on average, and was about as often too wide as too narrow.", "r²SCAN+U can choose the wrong magnetic order, or give one to a crystal that really has none."], "caution": "Some of these results are doubtful; see the notes after them.", "structure": {"cell": {"a": 22.639, "b": 5.846, "c": 5.566, "beta": 101.95}, "sites": [["Sr", "4a", 0, 0.2157, 0], ["Sr", "4a", 0.1926, 0.2241, 0.1622], ["Y", "4a", 0.3453, 0.2898, 0.3293], ["Fe", "4a", 0.2658, 0.2416, 0.7376], ["Fe", "4a", 0.4265, 0.224, 0.933], ["Ga", "4a", 0.0956, 0.3244, 0.5621], ["O", "4a", 0.0232, 0.189, 0.5641], ["O", "4a", 0.0959, 0.3953, 0.2305], ["O", "4a", 0.1678, 0.1876, 0.6875], ["O", "4a", 0.2788, 0.4519, 0.0165], ["O", "4a", 0.2801, 0.0577, 0.4656], ["O", "4a", 0.4086, 0.4404, 0.6599], ["O", "4a", 0.4174, 0.0665, 0.2325]], "relaxed_in": "r²SCAN+U (U = 2.5 eV on Fe)", "before_relaxation": {"source": "a calculated one from the Materials Project", "space_group": "Cc", "cell": {"a": 23.353, "b": 5.737, "c": 5.598, "beta": 103.84}, "sites": [["Sr", "4a", 0, 0.2224, 0], ["Sr", "4a", 0.196, 0.2263, 0.1999], ["Y", "4a", 0.3454, 0.2509, 0.3513], ["Fe", "4a", 0.2685, 0.253, 0.7762], ["Fe", "4a", 0.4194, 0.2467, 0.9264], ["Ga", "4a", 0.0987, 0.3219, 0.5726], ["O", "4a", 0.0267, 0.1921, 0.5724], ["O", "4a", 0.0983, 0.3783, 0.2314], ["O", "4a", 0.1718, 0.1954, 0.7127], ["O", "4a", 0.2833, 0.4878, 0.0434], ["O", "4a", 0.2845, 0.0144, 0.5455], ["O", "4a", 0.4102, 0.4929, 0.6648], ["O", "4a", 0.4122, 0.0071, 0.1769]]}}, "values": {"formation_energy_eV_per_atom": -2.586, "energy_above_hull_meV_per_atom": 59, "band_gap_eV": 1.7, "gap_is_direct": false, "least_direct_gap_eV": 1.87, "density_g_per_cm3": 5.14, "volume_Å3_per_atom": 13.86, "magnetic_order": "antiferromagnetic", "kind_of_order_is_decided_in_this_method": true, "net_moment_μB_per_formula_unit": 0.0, "dimensions_of_bonding": 3, "is_polar": true, "nearest_neighbours_Å": {"Ga–O": 1.82, "Fe–O": 1.94, "Y–O": 2.24, "Sr–O": 2.43}, "neighbours": {"Sr1": "7 O (5 at 2.43 to 2.59 and 2 at 2.97 to 3.08 Å) [1 more O at 3.22 Å]", "Sr2": "8 O (5 at 2.48 to 2.63 and 3 at 2.96 to 3.11 Å) [1 more O at 3.49 Å]", "Y": "7 O (6 at 2.24 to 2.51 and 1 at 3.03 Å) [1 more O at 3.24 Å]", "Fe1 and Fe2": "5 O at 1.94 to 2.41 Å [FeO₅ square pyramid]", "Ga": "4 O (2 at 1.82 and 2 at 1.89 Å) [GaO₄ tetrahedron, angles 106 to 123°]", "O1 and O3": "1 Ga at 1.82 Å, 1 Fe at 2.20 to 2.22 Å and 3 Sr (2 at 2.43 to 2.59 and 1 at 3.08 to 3.10 Å)", "O2": "2 Ga at 1.89 Å (132° apart) and 2 Sr at 2.51 Å", "O4 and O6": "2 Fe (1 at 1.95 and 1 at 2.23 to 2.41 Å), 2 Y at 2.26 to 2.51 Å and 2 Sr (1 at 2.58 to 2.63 and 1 at 2.97 to 3.11 Å)", "O5": "2 Fe at 1.94 and 2.15 Å, 2 Y at 2.25 and 3.03 Å and 2 Sr at 2.52 and 2.96 Å", "O7": "2 Fe at 1.95 and 2.02 Å (148° apart), 1 Y at 2.24 Å and 1 Sr at 2.49 Å"}, "shortest_distances_of_other_pairs_Å": {"Sr–Fe": 3.16, "Y–Fe": 3.17, "Sr–Ga": 3.4, "Sr–Y": 3.41, "Ga–Ga": 3.46, "Fe–Fe": 3.58, "Y–Y": 3.71, "Sr–Sr": 3.76, "Fe–Ga": 3.76}, "lowest_mixture_of_other_formulas": [{"formula": "Sr2Fe2O5", "space_group": "Ima2", "share_of_atoms": 0.375, "formation_energy_eV_per_atom": -2.415}, {"formula": "Sr3Ga4O9", "space_group": "P-1", "share_of_atoms": 0.308, "formation_energy_eV_per_atom": -2.631, "structure_is_from": "the Materials Project"}, {"formula": "Y2O3", "space_group": "Ia-3", "share_of_atoms": 0.176, "formation_energy_eV_per_atom": -3.96, "structure_is_from": "the Materials Project"}, {"formula": "Sr2YFe3O8", "space_group": "P4/mmm", "share_of_atoms": 0.09, "formation_energy_eV_per_atom": -2.584, "structure_is_from": "the Materials Project"}, {"formula": "Fe", "share_of_atoms": 0.051}], "energy_above_that_mixture_meV_per_atom": 59}, "notes_on_the_results": {"notes": ["DFT reaches this structure both by itself and after a learned potential has taken the relaxation's first steps. No distortion of lower symmetry was looked for, except any that an order of spins or orbitals brings, so the crystal may be unstable against one.", "The crystal's relaxation moved far from the starting structure.", "Through its 7 O, Sr1 shares faces with 2 Sr, 1 Y and 2 Fe, edges with 1 Fe and 1 Ga, and corners with 3 Sr, 2 Y, 1 Fe and 3 Ga. Through its 8 O, Sr2 shares faces with 2 Sr, 1 Y and 3 Fe, edges with 1 Fe and 1 Ga, and corners with 5 Sr, 4 Y and 3 Ga. Through its 7 O, Y shares faces with 2 Sr, edges with 2 Y and 6 Fe, and corners with 6 Sr, 2 Y and 2 Fe. Through its 5 O, Fe1 shares faces with 3 Sr, edges with 1 Sr and 4 Y, and corners with 4 Fe (Fe–O–Fe 152 to 158°) and 1 Ga. Through its 5 O, Fe2 shares faces with 2 Sr, edges with 1 Sr and 2 Y, and corners with 1 Sr, 2 Y, 4 Fe (Fe–O–Fe 148 to 155°) and 1 Ga. Through its 4 O, Ga shares edges with 2 Sr, and corners with 6 Sr, 2 Fe and 2 Ga (Ga–O–Ga 132°).", "The formation energy is relative to fcc Sr (ferromagnetic in r²SCAN, unlike the real metal; the moments lower that metal by about 8 meV per Sr atom), hcp Y (ferromagnetic in r²SCAN, unlike the real metal; the moments lower that metal by about 40 meV per Y atom), Fe's fitted energy, α-Ga and O₂'s fitted energy.", "No other structure of this formula was found to lie lower.", "The lowest calculated mixture of competing phases rests on the fitted energy of Fe, with which that metal's compounds are usually off by 0.1 eV for each of its atoms, and seldom by over 0.3. Alloys and other metal-rich compounds of Fe are left out in r²SCAN+U, and one of them might lower the mixture.", "Occupations of the d shells' natural orbitals, out of 1 for each spin, with U = 2.5 eV on Fe: Fe1, majority 1.00 × 2, 0.99 × 2, 0.97 and minority 0.98, 0.17, 0.07, 0.06 × 2; Fe2, majority 1.00 × 2, 0.99 × 2, 0.96 and minority 0.95, 0.17, 0.07 × 2, 0.06.", "The electrons with a U may settle in several states, and this is the lowest that a search found in this cell."]}, "run_times": {"relaxation_and_ground_state": ["The learned potential PET-OMat, first guess at the structure, which DFT may not use (26 atoms): 12 s on 4 vCPUs (AMD EPYC).", "r²SCAN+U single point, 21 runs (spin-polarised): from 11 s (26 atoms, 25 k-points, light settings) to 73 s (52 atoms, 60 k-points) on 16 vCPUs (AMD EPYC), summing to 11 min.", "r²SCAN+U single point, 5 runs (26 atoms, 25 k-points): from 21 s (light settings) to 66 s (spin-polarised) on 4 vCPUs (AMD EPYC), summing to 3.8 min.", "r²SCAN+U search for the lowest filling of the orbitals, 2 runs (26 atoms, 9 k-points, spin-polarised, light settings): 3.8 min each on 4 vCPUs (AMD EPYC).", "r²SCAN+U search for the lowest filling of the orbitals (52 atoms, 9 k-points, spin-polarised, light settings): 46 s on 16 vCPUs (AMD EPYC).", "r²SCAN+U relaxation, 3 runs (spin-polarised): from 47 s (26 atoms, 28 k-points, 8 steps) to 96 s (26 atoms, 25 k-points, 17 steps) on 16 vCPUs (AMD EPYC), summing to 3.5 min.", "r²SCAN+U single point with band energies, 2 runs (52 atoms, 60 k-points, spin-polarised): 94 s (bands at 16 k-points) and 2.5 min (bands at 59 k-points) on 16 vCPUs (AMD EPYC).", "Together these used 6.0 vCPU-hours."]}}